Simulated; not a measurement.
{"material": "amorphous CaO on GaN", "family": "amorphous insulators on GaN and silicon carbide", "design": {"channel": "GaN", "host": "Ca", "guest": null, "share": 0.5, "nitrogen": 0}, "what": "one periodic stack of partly crystallised CaO and GaN(0001), with two interfaces", "formula": "Ca59Ga120H18N120O68", "method": "Quenched from the melt with the learned potential PET-MAD, and partly relaxed in r²SCAN with the channel's inner planes held. The barriers use this stack's line-up, HSE06 edges for the channel, and dielectric-dependent PBE0 edges for the vibrating glass. The channel is two mirrored halves, whose backs are capped with hydrogen and face each other across a gap.", "check_against_measurements": {"summary": "Barriers for holes were compared with 18 photoemission values from three groups, mostly of simple oxides on GaN. A change of insulator within one group's values was 0.63 eV off, against 1.03 eV for predicting no change, but among the metal oxides alone it was hardly better than predicting no change. Barriers for electrons failed the same check (1.6 eV off, no better than no change), and oxynitrides, the interface's own dipole and the other properties are unchecked.", "properties": {"barrier for holes": {"bar": "missed, with an error in a change of 0.63 eV, where 0.5 was allowed and predicting no change gives 1.03", "least_change_taken_as_resolved": "0.65 eV"}}, "failed": {"barrier for electrons": "an error in a change of 1.63 eV, against a bar of 0.50 and 1.60 for predicting no change"}}, "known_limit": "Against 12 measured cases on GaN and SiC, ten of this method's conduction edges were within about 0.8 eV, as often high as low. MgO's was about 3 eV too low, and that of an oxide of Al and Ti 1.5 eV too high. So a change in the barrier for electrons between insulators was no better than predicting none.", "caveats": ["By our own rule, a cell is partly crystallised if its cations' strongest Bragg peak is over half a perfect crystal's. Glassy ones have 0.15 to 0.4 of it, and some lie between.", "The hybrid's gaps of these glasses can miss those of real films by about 2 eV either way. Silica's is 9.9 eV against a measured 8.9 (Afanas'ev and Stesmans, 2000), and MgO's barriers on GaN are 2.3 eV for holes and 0.1 for electrons, against a measured 1.2 and 2.8 (Supardan and colleagues, 2019)."], "caution": "Some of these results are doubtful; see the notes after them.", "quench_ps": 13.8, "partly_crystallised": true, "strongest_bragg_peak_of_the_cations": 0.638, "barriers_ev": {"electrons": 0.208, "holes": 1.405}, "r2scan_gap_at_one_k_point_ev": 1.622, "largest_force_left_ev_angstrom": 0.035, "structure_from_learned_potential": {"lattice_angstrom": [[9.567, 5.524, 0.0], [-9.567, 5.524, 0.0], [0.0, 0.0, 55.097]], "sites_fractional": [["Ga", 0.9977, 0.5055, 0.5118], ["Ga", 0.1683, 0.8332, 0.5103], ["Ga", 0.9914, 0.9891, 0.5104], ["Ga", 0.1811, 0.3263, 0.5102], ["Ga", 0.3228, 0.6524, 0.5103], ["Ga", 0.3327, 0.164, 0.5104], ["Ga", 0.5072, 0.5075, 0.5105], ["Ga", 0.6624, 0.8443, 0.5107], ["Ga", 0.4995, 0.9959, 0.5019], ["Ga", 0.6579, 0.3247, 0.5118], ["Ga", 0.8268, 0.6619, 0.5009], ["Ga", 0.849, 0.1769, 0.5123], ["N", 0.1639, 0.6657, 0.4981], ["N", 0.3321, 0.9967, 0.4964], ["N", 0.1606, 0.1512, 0.4973], ["N", 0.3387, 0.4976, 0.4972], ["N", 0.4895, 0.8231, 0.4968], ["N", 0.4992, 0.3344, 0.4984], ["N", 0.6676, 0.6784, 0.4968], ["N", 0.8336, 0.0047, 0.4984], ["N", 0.672, 0.1652, 0.4986], ["N", 0.8245, 0.4911, 0.4976], ["N", 0.999, 0.8278, 0.497], ["N", 0.0123, 0.3429, 0.4992], ["Ga", 0.1664, 0.6664, 0.4628], ["Ga", 0.3312, 0.9998, 0.4613], ["Ga", 0.1659, 0.1649, 0.4624], ["Ga", 0.3336, 0.4993, 0.4624], ["Ga", 0.4983, 0.8295, 0.4614], ["Ga", 0.4998, 0.3336, 0.463], ["Ga", 0.6637, 0.6678, 0.4613], ["Ga", 0.8337, 0.0012, 0.463], ["Ga", 0.6703, 0.1689, 0.4622], ["Ga", 0.8328, 0.4961, 0.4617], ["Ga", 0.0025, 0.8356, 0.4614], ["Ga", 0.0027, 0.3351, 0.4634], ["N", 0.0, 0.5, 0.4505], ["N", 0.1667, 0.8333, 0.4505], ["N", 0.0, 0.0, 0.4505], ["N", 0.1667, 0.3333, 0.4505], ["N", 0.3333, 0.6667, 0.4505], ["N", 0.3333, 0.1667, 0.4505], ["N", 0.5, 0.5, 0.4505], ["N", 0.6667, 0.8333, 0.4505], ["N", 0.5, 0.0, 0.4505], ["N", 0.6667, 0.3333, 0.4505], ["N", 0.8333, 0.6667, 0.4505], ["N", 0.8333, 0.1667, 0.4505], ["Ga", 0.0, 0.5, 0.415], ["Ga", 0.1667, 0.8333, 0.415], ["Ga", 0.0, 0.0, 0.415], ["Ga", 0.1667, 0.3333, 0.415], ["Ga", 0.3333, 0.6667, 0.415], ["Ga", 0.3333, 0.1667, 0.415], ["Ga", 0.5, 0.5, 0.415], ["Ga", 0.6667, 0.8333, 0.415], ["Ga", 0.5, 0.0, 0.415], ["Ga", 0.6667, 0.3333, 0.415], ["Ga", 0.8333, 0.6667, 0.415], ["Ga", 0.8333, 0.1667, 0.415], ["N", 0.1667, 0.6667, 0.4033], ["N", 0.3333, 1.0, 0.4033], ["N", 0.1667, 0.1667, 0.4033], ["N", 0.3333, 0.5, 0.4033], ["N", 0.5, 0.8333, 0.4033], ["N", 0.5, 0.3333, 0.4033], ["N", 0.6667, 0.6667, 0.4033], ["N", 0.8333, 1.0, 0.4033], ["N", 0.6667, 0.1667, 0.4033], ["N", 0.8333, 0.5, 0.4033], ["N", 0.0, 0.8333, 0.4033], ["N", 1.0, 0.3333, 0.4033], ["Ga", 0.1667, 0.6667, 0.3678], ["Ga", 0.3333, 1.0, 0.3678], ["Ga", 0.1667, 0.1667, 0.3678], ["Ga", 0.3333, 0.5, 0.3678], ["Ga", 0.5, 0.8333, 0.3678], ["Ga", 0.5, 0.3333, 0.3678], ["Ga", 0.6667, 0.6667, 0.3678], ["Ga", 0.8333, 1.0, 0.3678], ["Ga", 0.6667, 0.1667, 0.3678], ["Ga", 0.8333, 0.5, 0.3678], ["Ga", 0.0, 0.8333, 0.3678], ["Ga", 1.0, 0.3333, 0.3678], ["N", 0.0, 0.5, 0.3562], ["N", 0.1667, 0.8333, 0.3562], ["N", 0.0, 0.0, 0.3562], ["N", 0.1667, 0.3333, 0.3562], ["N", 0.3333, 0.6667, 0.3562], ["N", 0.3333, 0.1667, 0.3562], ["N", 0.5, 0.5, 0.3562], ["N", 0.6667, 0.8333, 0.3562], ["N", 0.5, 0.0, 0.3562], ["N", 0.6667, 0.3333, 0.3562], ["N", 0.8333, 0.6667, 0.3562], ["N", 0.8333, 0.1667, 0.3562], ["Ga", 0.0, 0.5, 0.3207], ["Ga", 0.1667, 0.8333, 0.3207], ["Ga", 0.0, 0.0, 0.3207], ["Ga", 0.1667, 0.3333, 0.3207], ["Ga", 0.3333, 0.6667, 0.3207], ["Ga", 0.3333, 0.1667, 0.3207], ["Ga", 0.5, 0.5, 0.3207], ["Ga", 0.6667, 0.8333, 0.3207], ["Ga", 0.5, 0.0, 0.3207], ["Ga", 0.6667, 0.3333, 0.3207], ["Ga", 0.8333, 0.6667, 0.3207], ["Ga", 0.8333, 0.1667, 0.3207], ["N", 0.1667, 0.6667, 0.3091], ["N", 0.3333, 1.0, 0.3091], ["N", 0.1667, 0.1667, 0.3091], ["N", 0.3333, 0.5, 0.3091], ["N", 0.5, 0.8333, 0.3091], ["N", 0.5, 0.3333, 0.3091], ["N", 0.6667, 0.6667, 0.3091], ["N", 0.8333, 1.0, 0.3091], ["N", 0.6667, 0.1667, 0.3091], ["N", 0.8333, 0.5, 0.3091], ["N", 0.0, 0.8333, 0.3091], ["N", 1.0, 0.3333, 0.3091], ["H", 0.3333, 1.0, 0.2906], ["H", 0.1667, 0.1667, 0.2906], ["H", 0.3333, 0.5, 0.2906], ["H", 0.5, 0.8333, 0.2906], ["H", 0.6667, 0.6667, 0.2906], ["H", 0.6667, 0.1667, 0.2906], ["H", 0.8333, 0.5, 0.2906], ["H", 0.0, 0.8333, 0.2906], ["H", 1.0, 0.3333, 0.2906], ["Ga", 0.0079, 0.4971, 0.997], ["Ga", 0.1651, 0.8261, 0.999], ["Ga", 0.0122, 0.0017, 0.9978], ["Ga", 0.167, 0.3275, 0.0089], ["Ga", 0.3349, 0.6657, 0.9992], ["Ga", 0.3442, 0.1592, 0.9981], ["Ga", 0.4909, 0.4873, 0.9993], ["Ga", 0.6682, 0.8302, 0.9962], ["Ga", 0.4956, 0.0001, 0.0078], ["Ga", 0.6758, 0.341, 0.9971], ["Ga", 0.8306, 0.6696, 0.9984], ["Ga", 0.8339, 0.1579, 0.9983], ["N", 0.168, 0.6611, 0.0115], ["N", 0.3262, 0.9915, 0.0138], ["N", 0.178, 0.1649, 0.0119], ["N", 0.332, 0.4987, 0.0129], ["N", 0.5032, 0.8338, 0.0111], ["N", 0.5056, 0.3295, 0.0112], ["N", 0.6562, 0.6603, 0.0108], ["N", 0.8376, 0.9937, 0.0102], ["N", 0.6688, 0.168, 0.0108], ["N", 0.8429, 0.5046, 0.01], ["N", 0.0017, 0.8325, 0.0111], ["N", 0.9966, 0.3261, 0.0118], ["Ga", 0.1663, 0.6658, 0.0464], ["Ga", 0.3299, 0.9987, 0.0484], ["Ga", 0.1677, 0.1626, 0.0477], ["Ga", 0.3361, 0.5025, 0.0481], ["Ga", 0.5011, 0.8311, 0.0472], ["Ga", 0.5012, 0.3328, 0.0463], ["Ga", 0.6656, 0.6661, 0.0461], ["Ga", 0.8338, 0.9982, 0.0458], ["Ga", 0.6694, 0.17, 0.0472], ["Ga", 0.8352, 0.5017, 0.0458], ["Ga", 0.9999, 0.8327, 0.0463], ["Ga", 0.9969, 0.3333, 0.0476], ["N", 0.0, 0.5, 0.0588], ["N", 0.1667, 0.8333, 0.0588], ["N", 0.0, 0.0, 0.0588], ["N", 0.1667, 0.3333, 0.0588], ["N", 0.3333, 0.6667, 0.0588], ["N", 0.3333, 0.1667, 0.0588], ["N", 0.5, 0.5, 0.0588], ["N", 0.6667, 0.8333, 0.0588], ["N", 0.5, 0.0, 0.0588], ["N", 0.6667, 0.3333, 0.0588], ["N", 0.8333, 0.6667, 0.0588], ["N", 0.8333, 0.1667, 0.0588], ["Ga", 0.0, 0.5, 0.0943], ["Ga", 0.1667, 0.8333, 0.0943], ["Ga", 0.0, 0.0, 0.0943], ["Ga", 0.1667, 0.3333, 0.0943], ["Ga", 0.3333, 0.6667, 0.0943], ["Ga", 0.3333, 0.1667, 0.0943], ["Ga", 0.5, 0.5, 0.0943], ["Ga", 0.6667, 0.8333, 0.0943], ["Ga", 0.5, 0.0, 0.0943], ["Ga", 0.6667, 0.3333, 0.0943], ["Ga", 0.8333, 0.6667, 0.0943], ["Ga", 0.8333, 0.1667, 0.0943], ["N", 0.1667, 0.6667, 0.1059], ["N", 0.3333, 1.0, 0.1059], ["N", 0.1667, 0.1667, 0.1059], ["N", 0.3333, 0.5, 0.1059], ["N", 0.5, 0.8333, 0.1059], ["N", 0.5, 0.3333, 0.1059], ["N", 0.6667, 0.6667, 0.1059], ["N", 0.8333, 1.0, 0.1059], ["N", 0.6667, 0.1667, 0.1059], ["N", 0.8333, 0.5, 0.1059], ["N", 0.0, 0.8333, 0.1059], ["N", 1.0, 0.3333, 0.1059], ["Ga", 0.1667, 0.6667, 0.1414], ["Ga", 0.3333, 1.0, 0.1414], ["Ga", 0.1667, 0.1667, 0.1414], ["Ga", 0.3333, 0.5, 0.1414], ["Ga", 0.5, 0.8333, 0.1414], ["Ga", 0.5, 0.3333, 0.1414], ["Ga", 0.6667, 0.6667, 0.1414], ["Ga", 0.8333, 1.0, 0.1414], ["Ga", 0.6667, 0.1667, 0.1414], ["Ga", 0.8333, 0.5, 0.1414], ["Ga", 0.0, 0.8333, 0.1414], ["Ga", 1.0, 0.3333, 0.1414], ["N", 0.0, 0.5, 0.153], ["N", 0.1667, 0.8333, 0.153], ["N", 0.0, 0.0, 0.153], ["N", 0.1667, 0.3333, 0.153], ["N", 0.3333, 0.6667, 0.153], ["N", 0.3333, 0.1667, 0.153], ["N", 0.5, 0.5, 0.153], ["N", 0.6667, 0.8333, 0.153], ["N", 0.5, 0.0, 0.153], ["N", 0.6667, 0.3333, 0.153], ["N", 0.8333, 0.6667, 0.153], ["N", 0.8333, 0.1667, 0.153], ["Ga", 0.0, 0.5, 0.1886], ["Ga", 0.1667, 0.8333, 0.1886], ["Ga", 0.0, 0.0, 0.1886], ["Ga", 0.1667, 0.3333, 0.1886], ["Ga", 0.3333, 0.6667, 0.1886], ["Ga", 0.3333, 0.1667, 0.1886], ["Ga", 0.5, 0.5, 0.1886], ["Ga", 0.6667, 0.8333, 0.1886], ["Ga", 0.5, 0.0, 0.1886], ["Ga", 0.6667, 0.3333, 0.1886], ["Ga", 0.8333, 0.6667, 0.1886], ["Ga", 0.8333, 0.1667, 0.1886], ["N", 0.1667, 0.6667, 0.2002], ["N", 0.3333, 1.0, 0.2002], ["N", 0.1667, 0.1667, 0.2002], ["N", 0.3333, 0.5, 0.2002], ["N", 0.5, 0.8333, 0.2002], ["N", 0.5, 0.3333, 0.2002], ["N", 0.6667, 0.6667, 0.2002], ["N", 0.8333, 1.0, 0.2002], ["N", 0.6667, 0.1667, 0.2002], ["N", 0.8333, 0.5, 0.2002], ["N", 0.0, 0.8333, 0.2002], ["N", 1.0, 0.3333, 0.2002], ["H", 0.3333, 1.0, 0.2187], ["H", 0.1667, 0.1667, 0.2187], ["H", 0.3333, 0.5, 0.2187], ["H", 0.5, 0.8333, 0.2187], ["H", 0.6667, 0.6667, 0.2187], ["H", 0.6667, 0.1667, 0.2187], ["H", 0.8333, 0.5, 0.2187], ["H", 0.0, 0.8333, 0.2187], ["H", 1.0, 0.3333, 0.2187], ["O", 0.2834, 0.8916, 0.6917], ["O", 0.3834, 0.1293, 0.5921], ["O", 0.0071, 0.46, 0.7358], ["O", 0.2845, 0.225, 0.6921], ["O", 0.6749, 0.2246, 0.8692], ["Ca", 0.8293, 0.3529, 0.5663], ["O", 0.8279, 0.6872, 0.6403], ["O", 0.4891, 0.6791, 0.6396], ["O", 0.4023, 0.2115, 0.907], ["Ca", 0.053, 0.7075, 0.893], ["O", 0.053, 0.136, 0.5916], ["Ca", 0.0812, 0.3282, 0.7543], ["O", 0.6026, 0.5093, 0.9191], ["Ca", 0.6431, 0.3333, 0.8993], ["Ca", 0.3787, 0.1187, 0.6642], ["O", 0.6093, 0.9072, 0.6843], ["Ca", 0.2824, 0.5742, 0.613], ["Ca", 0.3581, 0.4831, 0.7801], ["Ca", 0.2215, 0.4181, 0.9541], ["O", 0.9573, 0.2449, 0.846], ["Ca", 0.9476, 0.5756, 0.6118], ["Ca", 0.526, 0.6304, 0.9448], ["O", 0.1397, 0.3484, 0.7952], ["O", 0.7057, 0.3763, 0.9645], ["O", 0.1596, 0.0115, 0.6414], ["O", 0.3753, 0.5312, 0.8594], ["Ca", 0.7282, 0.4648, 0.6564], ["O", 0.5892, 0.5735, 0.6903], ["Ca", 0.5034, 0.9863, 0.709], ["Ca", 0.1699, 0.0406, 0.5621], ["Ca", 0.0511, 0.4554, 0.66], ["O", 0.5684, 0.5517, 0.5419], ["Ca", 0.2765, 0.9104, 0.6125], ["Ca", 0.1372, 0.6681, 0.7087], ["O", 0.111, 0.5687, 0.8662], ["Ca", 0.0419, 0.1164, 0.6603], ["Ca", 0.8252, 0.671, 0.7051], ["O", 0.3167, 0.4615, 0.7404], ["O", 0.2708, 0.5729, 0.6892], ["Ca", 0.9135, 0.367, 0.8748], ["O", 0.4249, 0.4329, 0.968], ["Ca", 0.17, 0.3352, 0.706], ["O", 0.1583, 0.8423, 0.5432], ["Ca", 0.6187, 0.5794, 0.6089], ["Ca", 0.8706, 0.9022, 0.9459], ["O", 0.8121, 0.1475, 0.9659], ["O", 0.3778, 0.7918, 0.5916], ["O", 0.3844, 0.4592, 0.5923], ["Ca", 0.4972, 0.3032, 0.9453], ["Ca", 0.6947, 0.0732, 0.8467], ["Ca", 0.7131, 0.12, 0.6608], ["Ca", 0.5995, 0.238, 0.6135], ["Ca", 0.9119, 0.5734, 0.7519], ["Ca", 0.3812, 0.7889, 0.6613], ["O", 0.6331, 0.1498, 0.9229], ["Ca", 0.2737, 0.2422, 0.6134], ["O", 0.1786, 0.8163, 0.9667], ["O", 0.9815, 0.8129, 0.9211], ["O", 0.6426, 0.2914, 0.5444], ["Ca", 0.3968, 0.467, 0.6604], ["Ca", 0.7069, 0.7974, 0.6605], ["O", 0.0192, 0.7635, 0.7301], ["Ca", 0.5195, 0.3599, 0.7091], ["O", 0.7285, 0.4721, 0.729], ["O", 0.0315, 0.1377, 0.7319], ["O", 0.0546, 0.4592, 0.5928], ["Ca", 0.9327, 0.9033, 0.6115], ["O", 0.6509, 0.8474, 0.9629], ["O", 0.4714, 0.6774, 0.7989], ["O", 0.5829, 0.8776, 0.7375], ["O", 0.9552, 0.9377, 0.5429], ["Ca", 0.9568, 0.1539, 0.8117], ["Ca", 0.4691, 0.3462, 0.5602], ["Ca", 0.5039, 0.0691, 0.5615], ["O", 0.0605, 0.039, 0.9657], ["O", 0.9005, 0.216, 0.5447], ["Ca", 0.4016, 0.4166, 0.8952], ["O", 0.924, 0.9044, 0.689], ["Ca", 0.5915, 0.0172, 0.9539], ["O", 0.043, 0.4725, 0.9648], ["Ca", 0.1157, 0.9942, 0.7143], ["O", 0.4874, 0.0125, 0.6399], ["Ca", 0.5013, 0.6849, 0.5628], ["O", 0.4984, 0.3446, 0.6423], ["O", 0.245, 0.2956, 0.5396], ["O", 0.8058, 0.7085, 0.9676], ["O", 0.1599, 0.6818, 0.6399], ["O", 0.7136, 0.8038, 0.5921], ["O", 0.3157, 0.5242, 0.9197], ["Ca", 0.1366, 0.3535, 0.565], ["Ca", 0.1793, 0.6831, 0.5649], ["Ca", 0.05, 0.79, 0.6594], ["O", 0.9352, 0.5665, 0.6839], ["Ca", 0.9289, 0.2299, 0.613], ["O", 0.5166, 0.8757, 0.8649], ["Ca", 0.8217, 0.5967, 0.9363], ["O", 0.9293, 0.231, 0.6875], ["O", 0.3654, 0.1303, 0.5412], ["Ca", 0.5955, 0.9074, 0.6111], ["Ca", 0.326, 0.6705, 0.885], ["O", 0.831, 0.0196, 0.6388], ["O", 0.7284, 0.459, 0.5952], ["Ca", 0.8217, 0.0084, 0.5639], ["O", 0.5982, 0.2118, 0.6928], ["Ca", 0.828, 0.0193, 0.71], ["Ca", 0.1959, 0.9754, 0.9405], ["Ca", 0.2032, 0.6756, 0.9431], ["Ca", 0.8435, 0.3223, 0.9424], ["O", 0.828, 0.3419, 0.6403], ["Ca", 0.9215, 0.7228, 0.5565], ["O", 0.8892, 0.4786, 0.9093], ["O", 0.628, 0.8865, 0.5414], ["Ca", 0.6031, 0.8687, 0.7784], ["O", 0.0454, 0.7925, 0.5919], ["O", 0.7316, 0.9953, 0.81], ["O", 0.7043, 0.1282, 0.5911], ["O", 0.3495, 0.6474, 0.9668], ["O", 0.2946, 0.6081, 0.5428], ["O", 0.9698, 0.5439, 0.5435], ["Ca", 0.4737, 0.0259, 0.8926], ["Ca", 0.4691, 0.6601, 0.714], ["Ca", 0.5225, 0.7244, 0.8379], ["Ca", 0.8306, 0.3597, 0.707], ["Ca", 0.1689, 0.4485, 0.8388], ["O", 0.167, 0.3439, 0.6422], ["O", 0.3881, 0.1173, 0.9685], ["O", 0.2759, 0.8175, 0.9091]]}, "structure_after_r2scan": {"lattice_angstrom": [[9.567, 5.524, 0.0], [-9.567, 5.524, 0.0], [0.0, 0.0, 55.097]], "sites_fractional": [["Ga", 0.9979, 0.5089, 0.5121], ["Ga", 0.1685, 0.8368, 0.5108], ["Ga", 0.9915, 0.9931, 0.5105], ["Ga", 0.1784, 0.3275, 0.511], ["Ga", 0.3229, 0.6555, 0.5107], ["Ga", 0.3351, 0.1664, 0.5103], ["Ga", 0.5064, 0.51, 0.5105], ["Ga", 0.6638, 0.8457, 0.5108], ["Ga", 0.5012, 0.9969, 0.5027], ["Ga", 0.6582, 0.3275, 0.5118], ["Ga", 0.8279, 0.663, 0.5015], ["Ga", 0.8471, 0.1798, 0.5124], ["N", 0.1644, 0.6692, 0.4983], ["N", 0.3342, 0.9993, 0.4969], ["N", 0.1626, 0.1548, 0.4977], ["N", 0.3364, 0.4988, 0.4978], ["N", 0.4906, 0.8245, 0.497], ["N", 0.4999, 0.3375, 0.4984], ["N", 0.6687, 0.6793, 0.4971], ["N", 0.8338, 0.0075, 0.4984], ["N", 0.6713, 0.1674, 0.4986], ["N", 0.8252, 0.4927, 0.4976], ["N", 0.9989, 0.8306, 0.4974], ["N", 0.0121, 0.3452, 0.4995], ["Ga", 0.1664, 0.6668, 0.4631], ["Ga", 0.3316, 0.0, 0.4617], ["Ga", 0.1661, 0.1654, 0.4627], ["Ga", 0.3332, 0.4993, 0.4628], ["Ga", 0.4982, 0.8297, 0.4617], ["Ga", 0.4999, 0.3341, 0.4631], ["Ga", 0.6641, 0.6681, 0.4616], ["Ga", 0.8337, 0.0017, 0.4631], ["Ga", 0.6701, 0.169, 0.4624], ["Ga", 0.8328, 0.4963, 0.4619], ["Ga", 0.0024, 0.8358, 0.4618], ["Ga", 0.0029, 0.3356, 0.4637], ["N", 0.0, 0.5, 0.4505], ["N", 0.1667, 0.8333, 0.4505], ["N", 0.0, 0.0, 0.4505], ["N", 0.1667, 0.3333, 0.4505], ["N", 0.3333, 0.6667, 0.4505], ["N", 0.3333, 0.1667, 0.4505], ["N", 0.5, 0.5, 0.4505], ["N", 0.6667, 0.8333, 0.4505], ["N", 0.5, 0.0, 0.4505], ["N", 0.6667, 0.3333, 0.4505], ["N", 0.8333, 0.6667, 0.4505], ["N", 0.8333, 0.1667, 0.4505], ["Ga", 0.0, 0.5, 0.415], ["Ga", 0.1667, 0.8333, 0.415], ["Ga", 0.0, 0.0, 0.415], ["Ga", 0.1667, 0.3333, 0.415], ["Ga", 0.3333, 0.6667, 0.415], ["Ga", 0.3333, 0.1667, 0.415], ["Ga", 0.5, 0.5, 0.415], ["Ga", 0.6667, 0.8333, 0.415], ["Ga", 0.5, 0.0, 0.415], ["Ga", 0.6667, 0.3333, 0.415], ["Ga", 0.8333, 0.6667, 0.415], ["Ga", 0.8333, 0.1667, 0.415], ["N", 0.1667, 0.6667, 0.4033], ["N", 0.3333, 1.0, 0.4033], ["N", 0.1667, 0.1667, 0.4033], ["N", 0.3333, 0.5, 0.4033], ["N", 0.5, 0.8333, 0.4033], ["N", 0.5, 0.3333, 0.4033], ["N", 0.6667, 0.6667, 0.4033], ["N", 0.8333, 1.0, 0.4033], ["N", 0.6667, 0.1667, 0.4033], ["N", 0.8333, 0.5, 0.4033], ["N", 0.0, 0.8333, 0.4033], ["N", 1.0, 0.3333, 0.4033], ["Ga", 0.1667, 0.6667, 0.3678], ["Ga", 0.3333, 1.0, 0.3678], ["Ga", 0.1667, 0.1667, 0.3678], ["Ga", 0.3333, 0.5, 0.3678], ["Ga", 0.5, 0.8333, 0.3678], ["Ga", 0.5, 0.3333, 0.3678], ["Ga", 0.6667, 0.6667, 0.3678], ["Ga", 0.8333, 1.0, 0.3678], ["Ga", 0.6667, 0.1667, 0.3678], ["Ga", 0.8333, 0.5, 0.3678], ["Ga", 0.0, 0.8333, 0.3678], ["Ga", 1.0, 0.3333, 0.3678], ["N", 0.0, 0.5, 0.3562], ["N", 0.1667, 0.8333, 0.3562], ["N", 0.0, 0.0, 0.3562], ["N", 0.1667, 0.3333, 0.3562], ["N", 0.3333, 0.6667, 0.3562], ["N", 0.3333, 0.1667, 0.3562], ["N", 0.5, 0.5, 0.3562], ["N", 0.6667, 0.8333, 0.3562], ["N", 0.5, 0.0, 0.3562], ["N", 0.6667, 0.3333, 0.3562], ["N", 0.8333, 0.6667, 0.3562], ["N", 0.8333, 0.1667, 0.3562], ["Ga", 0.0, 0.5, 0.3207], ["Ga", 0.1667, 0.8333, 0.3207], ["Ga", 0.0, 0.0, 0.3207], ["Ga", 0.1667, 0.3333, 0.3207], ["Ga", 0.3333, 0.6667, 0.3207], ["Ga", 0.3333, 0.1667, 0.3207], ["Ga", 0.5, 0.5, 0.3207], ["Ga", 0.6667, 0.8333, 0.3207], ["Ga", 0.5, 0.0, 0.3207], ["Ga", 0.6667, 0.3333, 0.3207], ["Ga", 0.8333, 0.6667, 0.3207], ["Ga", 0.8333, 0.1667, 0.3207], ["N", 0.1667, 0.6667, 0.3091], ["N", 0.3333, 1.0, 0.3091], ["N", 0.1667, 0.1667, 0.3091], ["N", 0.3333, 0.5, 0.3091], ["N", 0.5, 0.8333, 0.3091], ["N", 0.5, 0.3333, 0.3091], ["N", 0.6667, 0.6667, 0.3091], ["N", 0.8333, 1.0, 0.3091], ["N", 0.6667, 0.1667, 0.3091], ["N", 0.8333, 0.5, 0.3091], ["N", 0.0, 0.8333, 0.3091], ["N", 1.0, 0.3333, 0.3091], ["H", 0.3333, 1.0, 0.2906], ["H", 0.1667, 0.1667, 0.2906], ["H", 0.3333, 0.5, 0.2906], ["H", 0.5, 0.8333, 0.2906], ["H", 0.6667, 0.6667, 0.2906], ["H", 0.6667, 0.1667, 0.2906], ["H", 0.8333, 0.5, 0.2906], ["H", 0.0, 0.8333, 0.2906], ["H", 1.0, 0.3333, 0.2906], ["Ga", 0.0087, 0.5015, 0.9972], ["Ga", 0.1615, 0.8268, 0.9994], ["Ga", 0.0114, 0.0059, 0.9983], ["Ga", 0.1659, 0.3286, 0.0087], ["Ga", 0.3351, 0.6689, 0.9998], ["Ga", 0.3438, 0.1623, 0.9976], ["Ga", 0.4904, 0.4903, 0.9991], ["Ga", 0.6674, 0.8347, 0.9963], ["Ga", 0.4969, 0.0008, 0.0083], ["Ga", 0.6758, 0.3475, 0.9974], ["Ga", 0.8299, 0.6775, 0.9984], ["Ga", 0.835, 0.1627, 0.9973], ["N", 0.1683, 0.6645, 0.0117], ["N", 0.327, 0.994, 0.0129], ["N", 0.1787, 0.1675, 0.012], ["N", 0.3312, 0.5002, 0.0127], ["N", 0.503, 0.835, 0.0118], ["N", 0.5042, 0.332, 0.011], ["N", 0.6547, 0.6631, 0.0108], ["N", 0.8369, 0.9987, 0.0099], ["N", 0.6691, 0.1714, 0.01], ["N", 0.8437, 0.5108, 0.0099], ["N", 0.0008, 0.8368, 0.0115], ["N", 0.9964, 0.329, 0.0115], ["Ga", 0.1663, 0.6662, 0.0466], ["Ga", 0.3294, 0.999, 0.048], ["Ga", 0.1679, 0.1632, 0.0477], ["Ga", 0.3359, 0.5025, 0.048], ["Ga", 0.5011, 0.831, 0.0475], ["Ga", 0.5008, 0.3332, 0.0463], ["Ga", 0.6652, 0.6664, 0.0461], ["Ga", 0.8335, 0.999, 0.0457], ["Ga", 0.67, 0.1708, 0.047], ["Ga", 0.8356, 0.503, 0.0457], ["Ga", 0.9995, 0.8333, 0.0465], ["Ga", 0.9967, 0.3334, 0.0475], ["N", 0.0, 0.5, 0.0588], ["N", 0.1667, 0.8333, 0.0588], ["N", 0.0, 0.0, 0.0588], ["N", 0.1667, 0.3333, 0.0588], ["N", 0.3333, 0.6667, 0.0588], ["N", 0.3333, 0.1667, 0.0588], ["N", 0.5, 0.5, 0.0588], ["N", 0.6667, 0.8333, 0.0588], ["N", 0.5, 0.0, 0.0588], ["N", 0.6667, 0.3333, 0.0588], ["N", 0.8333, 0.6667, 0.0588], ["N", 0.8333, 0.1667, 0.0588], ["Ga", 0.0, 0.5, 0.0943], ["Ga", 0.1667, 0.8333, 0.0943], ["Ga", 0.0, 0.0, 0.0943], ["Ga", 0.1667, 0.3333, 0.0943], ["Ga", 0.3333, 0.6667, 0.0943], ["Ga", 0.3333, 0.1667, 0.0943], ["Ga", 0.5, 0.5, 0.0943], ["Ga", 0.6667, 0.8333, 0.0943], ["Ga", 0.5, 0.0, 0.0943], ["Ga", 0.6667, 0.3333, 0.0943], ["Ga", 0.8333, 0.6667, 0.0943], ["Ga", 0.8333, 0.1667, 0.0943], ["N", 0.1667, 0.6667, 0.1059], ["N", 0.3333, 1.0, 0.1059], ["N", 0.1667, 0.1667, 0.1059], ["N", 0.3333, 0.5, 0.1059], ["N", 0.5, 0.8333, 0.1059], ["N", 0.5, 0.3333, 0.1059], ["N", 0.6667, 0.6667, 0.1059], ["N", 0.8333, 1.0, 0.1059], ["N", 0.6667, 0.1667, 0.1059], ["N", 0.8333, 0.5, 0.1059], ["N", 0.0, 0.8333, 0.1059], ["N", 1.0, 0.3333, 0.1059], ["Ga", 0.1667, 0.6667, 0.1414], ["Ga", 0.3333, 1.0, 0.1414], ["Ga", 0.1667, 0.1667, 0.1414], ["Ga", 0.3333, 0.5, 0.1414], ["Ga", 0.5, 0.8333, 0.1414], ["Ga", 0.5, 0.3333, 0.1414], ["Ga", 0.6667, 0.6667, 0.1414], ["Ga", 0.8333, 1.0, 0.1414], ["Ga", 0.6667, 0.1667, 0.1414], ["Ga", 0.8333, 0.5, 0.1414], ["Ga", 0.0, 0.8333, 0.1414], ["Ga", 1.0, 0.3333, 0.1414], ["N", 0.0, 0.5, 0.153], ["N", 0.1667, 0.8333, 0.153], ["N", 0.0, 0.0, 0.153], ["N", 0.1667, 0.3333, 0.153], ["N", 0.3333, 0.6667, 0.153], ["N", 0.3333, 0.1667, 0.153], ["N", 0.5, 0.5, 0.153], ["N", 0.6667, 0.8333, 0.153], ["N", 0.5, 0.0, 0.153], ["N", 0.6667, 0.3333, 0.153], ["N", 0.8333, 0.6667, 0.153], ["N", 0.8333, 0.1667, 0.153], ["Ga", 0.0, 0.5, 0.1886], ["Ga", 0.1667, 0.8333, 0.1886], ["Ga", 0.0, 0.0, 0.1886], ["Ga", 0.1667, 0.3333, 0.1886], ["Ga", 0.3333, 0.6667, 0.1886], ["Ga", 0.3333, 0.1667, 0.1886], ["Ga", 0.5, 0.5, 0.1886], ["Ga", 0.6667, 0.8333, 0.1886], ["Ga", 0.5, 0.0, 0.1886], ["Ga", 0.6667, 0.3333, 0.1886], ["Ga", 0.8333, 0.6667, 0.1886], ["Ga", 0.8333, 0.1667, 0.1886], ["N", 0.1667, 0.6667, 0.2002], ["N", 0.3333, 1.0, 0.2002], ["N", 0.1667, 0.1667, 0.2002], ["N", 0.3333, 0.5, 0.2002], ["N", 0.5, 0.8333, 0.2002], ["N", 0.5, 0.3333, 0.2002], ["N", 0.6667, 0.6667, 0.2002], ["N", 0.8333, 1.0, 0.2002], ["N", 0.6667, 0.1667, 0.2002], ["N", 0.8333, 0.5, 0.2002], ["N", 0.0, 0.8333, 0.2002], ["N", 1.0, 0.3333, 0.2002], ["H", 0.3333, 1.0, 0.2187], ["H", 0.1667, 0.1667, 0.2187], ["H", 0.3333, 0.5, 0.2187], ["H", 0.5, 0.8333, 0.2187], ["H", 0.6667, 0.6667, 0.2187], ["H", 0.6667, 0.1667, 0.2187], ["H", 0.8333, 0.5, 0.2187], ["H", 0.0, 0.8333, 0.2187], ["H", 1.0, 0.3333, 0.2187], ["O", 0.2813, 0.9154, 0.6938], ["O", 0.3807, 0.1506, 0.5932], ["O", 0.0037, 0.4928, 0.739], ["O", 0.2773, 0.2506, 0.6944], ["O", 0.7146, 0.2981, 0.8672], ["Ca", 0.8284, 0.3637, 0.5666], ["O", 0.8212, 0.7065, 0.6422], ["O", 0.4838, 0.7025, 0.6415], ["O", 0.4199, 0.2515, 0.9025], ["Ca", 0.0589, 0.7444, 0.8946], ["O", 0.0487, 0.1532, 0.5932], ["Ca", 0.0844, 0.3664, 0.7574], ["O", 0.6117, 0.5398, 0.9191], ["Ca", 0.6605, 0.376, 0.8985], ["Ca", 0.3723, 0.1423, 0.6665], ["O", 0.599, 0.9288, 0.6868], ["Ca", 0.2765, 0.5959, 0.6151], ["Ca", 0.3681, 0.5332, 0.7818], ["Ca", 0.2251, 0.4311, 0.9543], ["O", 0.9864, 0.2926, 0.849], ["Ca", 0.9379, 0.5894, 0.6131], ["Ca", 0.5275, 0.6492, 0.9459], ["O", 0.1524, 0.3944, 0.7979], ["O", 0.7033, 0.388, 0.9648], ["O", 0.1527, 0.0323, 0.6432], ["O", 0.3951, 0.5857, 0.8601], ["Ca", 0.7204, 0.4846, 0.6593], ["O", 0.583, 0.5991, 0.6928], ["Ca", 0.5016, 0.0182, 0.7112], ["Ca", 0.17, 0.0647, 0.5622], ["Ca", 0.0447, 0.4775, 0.6623], ["O", 0.559, 0.556, 0.5422], ["Ca", 0.2695, 0.9289, 0.6139], ["Ca", 0.1316, 0.6955, 0.7112], ["O", 0.1289, 0.6218, 0.8669], ["Ca", 0.0353, 0.1375, 0.6628], ["Ca", 0.8204, 0.6988, 0.7076], ["O", 0.3179, 0.4982, 0.7425], ["O", 0.2649, 0.5969, 0.6912], ["Ca", 0.9414, 0.4175, 0.8763], ["O", 0.4295, 0.445, 0.9672], ["Ca", 0.1641, 0.3622, 0.7085], ["O", 0.1601, 0.8545, 0.5436], ["Ca", 0.6139, 0.5976, 0.6115], ["Ca", 0.8646, 0.9332, 0.9471], ["O", 0.8183, 0.1605, 0.9643], ["O", 0.3737, 0.8145, 0.5929], ["O", 0.3762, 0.479, 0.5937], ["Ca", 0.5005, 0.3162, 0.9439], ["Ca", 0.7109, 0.1221, 0.8503], ["Ca", 0.7096, 0.1448, 0.663], ["Ca", 0.5959, 0.2575, 0.6153], ["Ca", 0.9076, 0.6047, 0.755], ["Ca", 0.376, 0.8142, 0.6635], ["O", 0.6298, 0.1836, 0.9232], ["Ca", 0.2694, 0.2617, 0.6153], ["O", 0.1524, 0.8093, 0.9669], ["O", 0.974, 0.8429, 0.921], ["O", 0.6425, 0.3002, 0.5446], ["Ca", 0.39, 0.4897, 0.6626], ["Ca", 0.7013, 0.8223, 0.663], ["O", 0.0138, 0.7923, 0.7326], ["Ca", 0.5133, 0.388, 0.7121], ["O", 0.7237, 0.5019, 0.7321], ["O", 0.0299, 0.172, 0.735], ["O", 0.0505, 0.4777, 0.5939], ["Ca", 0.9291, 0.9207, 0.6133], ["O", 0.6433, 0.8659, 0.9636], ["O", 0.487, 0.7301, 0.8001], ["O", 0.6026, 0.9353, 0.7401], ["O", 0.9554, 0.9492, 0.5433], ["Ca", 0.9766, 0.1961, 0.8154], ["Ca", 0.4773, 0.3579, 0.5618], ["Ca", 0.4981, 0.0799, 0.5638], ["O", 0.058, 0.0555, 0.9664], ["O", 0.8908, 0.2224, 0.5448], ["Ca", 0.4154, 0.4569, 0.8944], ["O", 0.9161, 0.9324, 0.6921], ["Ca", 0.5923, 0.045, 0.9541], ["O", 0.0453, 0.4799, 0.965], ["Ca", 0.1067, 0.0232, 0.7175], ["O", 0.483, 0.0372, 0.642], ["Ca", 0.5012, 0.6936, 0.5638], ["O", 0.4914, 0.3678, 0.6439], ["O", 0.2307, 0.2962, 0.5413], ["O", 0.8043, 0.735, 0.9686], ["O", 0.1544, 0.7027, 0.6416], ["O", 0.7086, 0.8213, 0.594], ["O", 0.3178, 0.5506, 0.9195], ["Ca", 0.1444, 0.3739, 0.5673], ["Ca", 0.1791, 0.696, 0.5657], ["Ca", 0.0441, 0.8089, 0.6611], ["O", 0.9297, 0.5922, 0.6866], ["Ca", 0.9259, 0.2488, 0.6147], ["O", 0.5222, 0.9267, 0.8667], ["Ca", 0.8276, 0.6287, 0.9373], ["O", 0.9224, 0.26, 0.69], ["O", 0.3662, 0.1426, 0.5418], ["Ca", 0.5916, 0.9256, 0.6129], ["Ca", 0.3393, 0.7156, 0.8864], ["O", 0.8246, 0.0415, 0.6411], ["O", 0.7173, 0.4742, 0.5958], ["Ca", 0.8206, 0.02, 0.5647], ["O", 0.5946, 0.2438, 0.695], ["Ca", 0.8208, 0.0488, 0.7138], ["Ca", 0.1811, 0.9789, 0.943], ["Ca", 0.2011, 0.6837, 0.9433], ["Ca", 0.8469, 0.3449, 0.943], ["O", 0.8222, 0.366, 0.6419], ["Ca", 0.9277, 0.7403, 0.5572], ["O", 0.9079, 0.5169, 0.9114], ["O", 0.6318, 0.8894, 0.5415], ["Ca", 0.6214, 0.924, 0.7807], ["O", 0.0403, 0.8085, 0.5934], ["O", 0.7486, 0.0403, 0.8139], ["O", 0.7002, 0.1464, 0.5926], ["O", 0.347, 0.6564, 0.9672], ["O", 0.2958, 0.6216, 0.5436], ["O", 0.9707, 0.5549, 0.5434], ["Ca", 0.4594, 0.063, 0.895], ["Ca", 0.465, 0.6891, 0.7151], ["Ca", 0.5383, 0.7817, 0.8391], ["Ca", 0.826, 0.3879, 0.7102], ["Ca", 0.1885, 0.4987, 0.8398], ["O", 0.1599, 0.3657, 0.6441], ["O", 0.3816, 0.1265, 0.9668], ["O", 0.2759, 0.8527, 0.9115]]}, "definitions": "The barrier for holes is the channel's valence edge less the insulator's, and that for electrons is the insulator's conduction edge less the channel's. By our own rule, the glass's valence edge passes over one filled level for every 20 anions, which in oxides usually puts it 0.2 to 0.7 eV under the highest, and with nitrogen can put it further. Its conduction edge passes over up to as many empty levels that are spread over fewer than ten atoms.", "notes_on_the_results": {"caveats": ["Half or more of this design's stacks partly crystallised, so its mean barriers aren't those of a wholly amorphous insulator."]}, "run_times": ["r²SCAN and HSE06 on the channel's crystal (4 atoms): 11 s on 16 vCPUs (Intel Xeon).", "melt, quench and vibrations of the glass with PET-MAD, 6 runs (112 atoms): 1,870 to 2,284 s each on 4 vCPUs (AMD EPYC).", "r²SCAN relaxation of the glass in the DFT code, 6 runs (112 atoms): 133 to 741 s each on 16 vCPUs (AMD EPYC).", "levels of the glass in the DFT code, once with HSE06 and twice with dielectric-dependent PBE0, 6 runs (112 atoms): 326 to 710 s each on 16 vCPUs (AMD EPYC, Intel Xeon).", "melt and quench of the insulator on the channel with PET-MAD, 10 runs (295 atoms): 620 to 1,533 s each on 16 vCPUs (AMD EPYC, Intel Xeon).", "r²SCAN relaxation of the stack in the DFT code, 10 runs (385 atoms): 475 to 1,328 s each on 16 vCPUs (AMD EPYC, Intel Xeon)."]}